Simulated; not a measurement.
{"formula": "Ca3MgIn3", "space_group": "C2/m", "property": "orbital make-up of the electronic states", "method": {"name": "r²SCAN, with Löwdin's projections of the states", "program": "our DFT code", "known_error": "In our tests on 61 crystals, our DFT code and VASP agreed within 0.05 eV on a centre and 1 point on a share nine times in ten, but another choice of orbitals often changes a share by 10 to 60% of itself, and typically moves a centre by 0.1 eV, or by 0.3 for an early metal's d and 0.7 for a metal's p."}, "notes": ["Our DFT code projects the states on free atoms' orbitals, made orthogonal by Löwdin's method, and our own script averages over energy, so counts and shares are approximate.", "A shell's centre is the mean energy of the middle 80% of its filled states, over all its element's atoms, and its marks are the means around their 10% and 90% points. Its count includes its share of the bonds, so a formally empty shell has one too.", "Energies are from the Fermi level, and states are counted down to −17 eV. A shell may have gaps between its marks, so its centre is a mean and needn't be a level. Weight in a distant band can pull a mark far out, and the centre too.", "Densities of states are of both spins, and are converged to about 5%, except beside narrow peaks and in dips. Those at the Fermi level are averaged over about 0.1 eV, so beside a steep edge they take in its tail.", "The rest of the states lies in shells that aren't named, such as most elements' outer s, or in no orbital, as between the atoms. Most metals' empty p shells aren't projected on, so their neighbours' counts and shares take in part of that weight.", "The empty d shell of Ca is projected on for the shares, and not for the counts.", "The d shell of Ca is wide enough to take in part of the neighbours' states, so its weight at the Fermi level can be too high.", "These states are calculated without spin–orbit coupling, which would split In 5p."], "values": {"filled_shells": {"In 5s": {"electrons_per_atom": 1.5, "centre_eV": -5.35, "lower_mark_eV": -7.1, "upper_mark_eV": -2.2}, "In 5p": {"electrons_per_atom": 3.1, "centre_eV": -1.5, "lower_mark_eV": -4.3, "upper_mark_eV": -0.3}}, "states_at_the_fermi_level_per_eV_per_atom": 0.64, "mean_states_per_eV_per_atom_in_ranges_from_the_fermi_level": {"−1.5 to 0 eV": 0.64, "−0.3 to 0 eV": 0.69, "0 to 0.3 eV": 0.59, "0 to 1.5 eV": 0.52}, "shares_at_the_fermi_level_percent": {"In 5p": 59, "Ca 3d": 32, "In 5s": 2, "the rest": 7}, "states_at_the_fermi_level_per_eV_per_atom_of_its_element": {"Ca 3d": 0.48, "In 5s": 0.033, "In 5p": 0.89}}, "structure": {"cell": {"a": 11.982, "b": 4.721, "c": 15.695, "beta": 109.69}, "sites": [["Ca", "4i", 0.0233, 0, 0.3812], ["Ca", "4i", 0.1077, 0, 0.9225], ["Ca", "4i", 0.2374, 0, 0.2253], ["Mg", "4i", 0.2636, 0, 0.594], ["In", "4i", 0.3751, 0, 0.4489], ["In", "4i", 0.3907, 0, 0.9234], ["In", "4i", 0.4721, 0, 0.7655]], "relaxed_in": "r²SCAN", "starting_structure": "a calculated one from the Alexandria database"}, "ground_state": {"method": "r²SCAN", "program": "our DFT code", "energy_above_hull_meV_per_atom": 49, "magnetic_order": "none"}, "notes_on_the_results": {"notes": ["Within 1.5 eV of the Fermi level the density of states, per eV and atom and averaged over about 0.1 eV, is highest (0.73) at −0.55 eV. It stays above half of that from −1.88 to +0.47 eV, which reaches beyond those 1.5 eV. Within 1.5 eV of the Fermi level it is lowest (0.29) at +0.65 eV."]}, "run_times": {"this_property": ["Our DFT code, r²SCAN single point with density of states, 2 runs (14 atoms, 8×8×8 k-mesh, 15×15×15 k-mesh for the density of states): 2.5 to 3.0 min each on 16 vCPUs (AMD EPYC).", "Of these, the runs added for the analysis of the shells (methods run: r²SCAN) used 40 vCPU-minutes.", "Of these, the runs added for the analysis of the Fermi level (methods run: r²SCAN) used 47 vCPU-minutes.", "A calculation may also rest on runs that weren't added for it."]}}